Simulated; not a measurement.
{"formula": "Ba2LaBiO6", "space_group": "Fm-3m", "property": "spin–orbit splittings at the band edges", "method": {"name": "r²SCAN with spin–orbit coupling", "program": "dft", "known_error": "In our tests on 11 semiconductors with no atom heavier than tellurium, r²SCAN's split-off energies were typically 5% under the measured ones (in Carrier and Wei, arXiv:cond-mat/0403409), while its gaps are usually too narrow, and its spin splittings have had only one test against measurement (Sakano et al., arXiv:1205.3005)."}, "notes": ["The bands, and so the gap, were made self-consistent with spin–orbit coupling, with no atom moved.", "The crystal has an inversion, which with time reversal keeps every level twofold, so no band's spins are split.", "The remaining notes are on the crystal's structure and ground state.", "The gap in r²SCAN is typically 20 to 30% too narrow, by our tests."], "structure": {"cell": {"a": 8.843}, "sites": [["Ba", "8c", 0.25, 0.25, 0.25], ["La", "4a", 0, 0, 0], ["Bi", "4b", 0.5, 0.5, 0.5], ["O", "24e", 0.2635, 0, 0]], "relaxed_in": "r²SCAN", "starting_structure": "a calculated one from the Open Quantum Materials Database"}, "values": {"r²SCAN_gap_without_the_coupling_eV": 2.93, "r²SCAN_gap_with_the_coupling_eV": 2.86, "valence_top_at": "L", "conduction_bottom_at": "X", "valence_spin_splitting_meV": 0, "valence_spin_splitting_coefficient_α_eV_Å": 0, "conduction_spin_splitting_meV": 0, "conduction_spin_splitting_coefficient_α_eV_Å": 0}, "measured": ["Measured on Ba2LaBiO6 (phase not stated): optical gap 1.77 eV (powder, diffuse reflectance).", "Measured on Ba2LaBiO6 (phase not stated): optical gap 1.77 eV (powder, square-root (indirect-type) extrapolation, diffuse reflectance)."], "ground_state": {"method": "r²SCAN", "program": "dft", "energy_above_hull_meV_per_atom": 29, "magnetic_order": "none"}, "notes_on_the_results": {"notes": ["Without the coupling, neither edge is a threefold level that lies clear of the other bands, so no split-off energy is given.", "The remaining notes are on the crystal's structure and ground state.", "The crystal lies 29 meV per atom above another structure of this formula, one from the Materials Project in space group C2/m."]}, "run_times": {"this_property": ["r²SCAN+SOC single point with band energies (10 atoms, 4×4×4 k-mesh, with a search for the band edges over many further k-points): 8 s on 16 vCPUs (AMD EPYC)."]}}